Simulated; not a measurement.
{"formula": "C6H8O6", "space_group": "P2_1", "property": "spin–orbit splittings at the band edges", "method": {"name": "r²SCAN with spin–orbit coupling", "program": "dft", "known_error": "In our tests on 11 semiconductors with no atom heavier than tellurium, r²SCAN's split-off energies were typically 5% under the measured ones (in Carrier and Wei, arXiv:cond-mat/0403409), while its gaps are usually too narrow, and its spin splittings have had only one test against measurement (Sakano et al., arXiv:1205.3005)."}, "notes": ["The bands, and so the gap, were made self-consistent with spin–orbit coupling, with no atom moved.", "Coordinates of k are in the reciprocal axes of the conventional cell.", "The remaining notes are on the crystal's structure and ground state.", "In a crystal of molecules, the gap in r²SCAN+rVV10 was typically 35 to 45% narrower than by G₀W₀ in our tests."], "structure": {"cell": {"a": 6.442, "b": 7.304, "c": 6.661, "beta": 93.46}, "sites": [["C", "2a", 0.0859, 0, 0.2866], ["C", "2a", 0.1731, 0.9435, 0.4955], ["C", "2a", 0.2675, 0.5829, 0.2202], ["C", "2a", 0.3502, 0.816, 0.444], ["C", "2a", 0.3943, 0.7155, 0.1012], ["C", "2a", 0.4143, 0.8844, 0.2384], ["H", "2a", 0.0046, 0.1306, 0.2783], ["H", "2a", 0.0554, 0.8738, 0.5789], ["H", "2a", 0.1097, 0.3941, 0.9194], ["H", "2a", 0.1582, 0.1749, 0.6485], ["H", "2a", 0.2195, 0.8582, 0.9188], ["H", "2a", 0.4327, 0.4478, 0.7572], ["H", "2a", 0.4741, 0.8085, 0.5616], ["H", "2a", 0.4536, 0.1519, 0.9125], ["O", "2a", 0.042, 0.3564, 0.789], ["O", "2a", 0.1777, 0.4455, 0.1599], ["O", "2a", 0.2643, 0.0203, 0.1729], ["O", "2a", 0.2642, 0.0913, 0.6035], ["O", "2a", 0.2673, 0.632, 0.4128], ["O", "2a", 0.3065, 0.7504, 0.9074]], "relaxed_in": "r²SCAN+rVV10", "starting_structure": "a measured one from the Crystallography Open Database"}, "values": {"r²SCAN_gap_without_the_coupling_eV": 4.86, "r²SCAN_gap_with_the_coupling_eV": 4.86, "valence_top_at": "near k = (0.46, 0, −0.33)", "conduction_bottom_at": "zone-boundary point k = (0.5, 0, 0)", "valence_spin_splitting_meV": 0, "conduction_spin_splitting_meV": 0, "conduction_spin_splitting_coefficient_α_eV_Å": "under 0.05"}, "ground_state": {"method": "r²SCAN+rVV10", "program": "dft", "energy_above_hull_meV_per_atom": 219, "magnetic_order": "none"}, "notes_on_the_results": {"notes": ["Without the coupling, neither edge is a threefold level that lies clear of the other bands, so no split-off energy is given.", "Spins at the valence edge: the band's two branches lie within 1 meV of each other. The edge lies 0.160 Å⁻¹ from the zone-boundary point k = (0.5, 0, −0.5), where time reversal makes them meet, and 5.6 meV higher than the band there. That is more than the splitting, so the edge has been moved by something else, and no linear coefficient describes it.", "Spins at the conduction edge: the band's two branches lie within 1 meV of each other. Near the zone-boundary point k = (0.5, 0, 0) they have no splitting that is linear in k, or one with a coefficient under 0.05 eV Å."]}, "run_times": {"this_property": ["r²SCAN single point (40 atoms, 36 k-points): 26 s on 4 vCPUs (Intel Xeon).", "r²SCAN single point (40 atoms, 126 k-points): 9 s on 16 vCPUs (AMD EPYC).", "r²SCAN single point with band energies, 3 runs (40 atoms, 36 k-points): from 6 s (bands at 10 k-points) to 22 s (bands at 90 k-points) on 16 vCPUs (AMD EPYC), summing to 39 s.", "r²SCAN+SOC single point with band energies (40 atoms, 36 k-points, with a search for the band edges over many further k-points): 48 s on 16 vCPUs (AMD EPYC).", "Together these used 27 vCPU-minutes."]}}